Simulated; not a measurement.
{"formula": "CsIn3F10", "space_group": "Pmma", "property": "lattice thermal conductivity", "of": {"temperature_K": 300}, "method": {"name": "the phonons' Boltzmann equation by relaxation times, with three-phonon and isotope scattering, and wave-like tunnelling between branches, on forces from r²SCAN", "program": "The DFT code and phono3py 4.13, with our own scripts for the force constants", "known_error": "In our tests near 300 K, some in PBEsol, crystals that were too anharmonic for this method or had imaginary modes came out at 0.3 to 4 times the measured value."}, "notes": ["The crystal is taken as perfectly ordered, and any mixing of its elements on one kind of site, as in a solid solution, would usually lower the conductivity, and greatly if their masses differ widely.", "An element's sites are numbered in the order in which the structure lists them.", "Wavevectors q are in the reciprocal axes of the conventional cell.", "The remaining notes are on the crystal's structure and ground state.", "The gap of a halide in r²SCAN is typically 25 to 35% too narrow, by our tests."], "caution": "Some of these results are doubtful; see the notes after them.", "structure": {"cell": {"a": 8.142, "b": 7.778, "c": 6.822}, "sites": [["Cs", "2e", 0.25, 0, 0.0219], ["In", "2b", 0, 0.5, 0], ["In", "4h", 0, 0.2302, 0.5], ["F", "2d", 0, 0.5, 0.5], ["F", "2f", 0.25, 0.5, 0.075], ["F", "4i", 0.0286, 0, 0.6737], ["F", "4k", 0.25, 0.2207, 0.4334], ["F", "8l", 0.0445, 0.3023, 0.8032]], "relaxed_in": "r²SCAN", "starting_structure": "a calculated one from the Materials Cloud three-dimensional crystals database, as copied in the data set Massive Atomic Diversity"}, "values": {"conductivity_W_per_m_K": null}, "ground_state": {"method": "r²SCAN", "program": "dft", "energy_above_hull_meV_per_atom": 0, "magnetic_order": "none"}, "notes_on_the_results": {"notes": ["The conductivity isn't settled, since the fitted force constants give imaginary phonons, among them one of 12i cm⁻¹ at q = (0, 1/2, 0) (in the Brillouin zone of Pmma), moving the atoms mostly along a, with 53% of its kinetic energy on F (40% on F5) and 47% on In (40% on In1), so the crystal may be unstable at 0 K in this method, though the error from the fit or the k-points can be as large in a soft mode.", "With the imaginary modes simply left out, phono3py gives 1.2 W/(m K) at 300 K, as a mean over directions, with principal values from 1.1 to 1.3. That is by relaxation times and tunnelling, and without four-phonon scattering. It may be far off, and counts as no value. In our test in DFT, five real crystals with modes of up to 110i cm⁻¹ came out at 0.3 to 1.9 times their measured conductivities.", "Its harmonic spectrum, by frozen waves, leaves it unsettled whether any mode is imaginary. The lowest came out at 8i cm⁻¹ at q = (0, 1/2, 0)."]}, "run_times": {"this_property": ["Drawing of randomly displaced supercells: 2 s on 4 vCPUs (AMD EPYC).", "r²SCAN single point, 54 runs: from 8 s (112 atoms, 2 k-points) to 51 s (140 atoms, 2×2×2 k-mesh) on 16 vCPUs (AMD EPYC), summing to 16 min.", "r²SCAN DFPT permittivity and Born charges with their ground state (28 atoms, 24 k-points, further k-points of its own for the field's response): 23 s on 16 vCPUs (AMD EPYC).", "phono3py, harmonic phonons, after a fit of force constants to given forces (28 atoms, 175 q-points): 92 s on 16 vCPUs (AMD EPYC).", "phono3py, phonon Boltzmann transport by relaxation times with three-phonon scattering, after a fit of force constants to given forces (28 atoms, 175 q-points): 3.6 min on 16 vCPUs (AMD EPYC).", "Together these used 5.7 vCPU-hours."]}}